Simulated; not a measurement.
{"material": "amorphous Co₆₆B₂₃P₁₁", "nominal_atomic_percent": {"B": 23.0, "Co": 66.0, "P": 11.0}, "how_its_cells_were_made": "The learned potential PET-OMat-S 1.0 cooled 4 melts of about 100 atoms (starting temperature 2400 to 2600 K) at 66 to 72 K/ps, with its pressure corrected to DFT's, to 45% of their starting temperature, and then to 300 K in a few ps. VASP, in r²SCAN at one k-point, with collinear spin from a ferromagnetic start, then relaxed each glass's atoms and volume at 0 K. So fast a quench leaves more disorder than a real glass has, and the composition may really crystallise or unmix.", "cell": "Number 2 of 4. One cell's values scatter about the glass's.", "atoms_in_the_cell": {"B": 23, "Co": 66, "P": 11}, "structure": {"method": "A learned potential's quench, relaxed in r²SCAN by VASP.", "cubic_cell_side_angstrom": 9.858, "positions_angstrom": {"B": [[8.18, 7.92, 2.15], [3.06, 8.17, 7.72], [8.17, 0.86, 3.33], [9.79, 5.79, 0.89], [2.11, 5.11, 7.3], [2.54, 5.99, 8.92], [2.84, 4.43, 1.92], [4.11, 1.68, 7.06], [2.41, 3.72, 4.85], [0.67, 3.4, 4.11], [5.25, 7.16, 3.58], [2.28, 1.43, 7.56], [7.21, 9.44, 2.37], [1.24, 6.4, 4.82], [2.06, 7.12, 3.19], [0.04, 3.07, 9.18], [2.96, 4.28, 8.49], [5.68, 6.16, 0.45], [6.46, 8.53, 8.86], [3.6, 7.72, 6.11], [5.66, 6.9, 8.62], [5.45, 9.07, 2.77], [9.42, 2.55, 1.04]], "Co": [[1.37, 3.21, 7.79], [8.07, 0.58, 5.32], [9.03, 8.9, 3.77], [8.51, 4.18, 0.25], [1.11, 1.31, 9.37], [1.35, 9.04, 2.68], [7.6, 9.21, 0.4], [1.86, 5.06, 3.53], [7.49, 5.1, 5.9], [3.61, 2.51, 8.8], [5.56, 6.78, 5.52], [1.94, 6.13, 1.18], [1.9, 3.51, 0.41], [4.12, 1.85, 4.81], [2.3, 2.7, 3.06], [8.58, 3.59, 7.72], [3.99, 7.39, 9.7], [7.58, 7.03, 4.1], [0.86, 4.64, 5.84], [3.43, 6.61, 4.5], [4.19, 4.13, 4.05], [4.64, 8.91, 4.64], [8.15, 2.87, 2.78], [8.36, 1.66, 9.39], [4.39, 5.77, 2.27], [7.15, 7.28, 7.25], [6.44, 1.58, 1.23], [1.31, 9.42, 7.47], [3.49, 0.07, 8.66], [0.23, 1.38, 3.75], [6.29, 4.4, 1.23], [8.98, 2.91, 5.33], [6.27, 7.47, 1.91], [0.12, 6.87, 3.04], [1.49, 8.38, 4.97], [9.71, 7.81, 0.87], [0.29, 4.18, 2.05], [5.69, 0.76, 6.16], [3.23, 0.01, 6.27], [3.43, 3.65, 6.52], [9.49, 7.68, 7.99], [3.86, 0.61, 2.63], [5.71, 2.98, 7.38], [5.18, 9.22, 0.68], [4.08, 6.05, 7.49], [9.24, 0.59, 1.63], [9.67, 1.41, 7.2], [1.67, 7.76, 9.18], [0.59, 5.34, 8.83], [4.06, 4.94, 0.07], [5.04, 8.47, 7.41], [1.71, 6.91, 6.84], [7.59, 6.86, 9.68], [6.23, 0.85, 3.65], [3.69, 7.99, 2.34], [7.83, 9.59, 7.7], [9.34, 6.86, 5.66], [2.56, 9.35, 0.77], [4.23, 3.09, 1.62], [6.55, 2.92, 5.04], [1.67, 2.06, 5.62], [5.91, 0.81, 8.74], [6.44, 5.07, 8.52], [8.11, 5.81, 1.99], [9.02, 4.93, 4.05], [6.37, 5.14, 3.64]], "P": [[5.3, 4.68, 6.03], [2.4, 0.45, 4.27], [9.51, 9.02, 6.13], [9.58, 9.49, 9.25], [6.61, 3.05, 9.38], [6.72, 8.69, 5.59], [4.27, 1.26, 0.54], [5.84, 2.93, 2.99], [7.5, 1.86, 6.95], [8.55, 5.73, 7.77], [1.48, 1.27, 1.69]]}}, "density": {"method": "The volume that VASP's r²SCAN gave after the learned potential's quench.", "known_error": "Against 31 measured amorphous metals it was 3% high on average, and its root-mean-square error in a change was 9%.", "g_per_cm3": 7.76}}